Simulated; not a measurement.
{"step": "Ti(CH3NCH2)(N(CH3)2)3* → Ti(N(CH3)2)3* + CH3NCH2*", "face": "C49-TiSi₂(021)", "about": "Part of a network of reactions for the thermal atomic layer deposition of TiSi2 on itself. The slab was cut from the crystal at rev-vdW-DF2's lattice (a = 3.537, b = 13.585, c = 3.572 Å), and is 8.6 Å thick, with its lowest 56% of atoms held and Si outermost. In rev-vdW-DF2 it had the lowest surface energy, by only 0.1%, of 34 endings of 9 low-index faces that aren't polar, each in its smallest cell, at chemical potentials midway between those of the film's equilibria with its two neighbouring solids. In rev-vdW-DF2's tests of this slab with Cl, CO and an adatom, a finer k-mesh than the energies' moved an energy of adsorption by up to 0.010 eV (0.7%), a wider cell (where the site was the same) by 0.01 eV (0.8%), and more held layers by 0.04 eV (3.3%), where the percentages are of those energies' mean size. By rev-vdW-DF2's static energies this ending would take up more Si even at the film's Si-poor limit, so a lone fragment here binds to a face that would probably be partly covered. The solid TiSi2 of a cycle's reactions is the usual form, against which this one's static energy is -0.015 eV an atom in rev-vdW-DF2. The film is taken to be this form of the crystal, though it may grow in another, or be amorphous.", "method": "Plane-wave PAW DFT in our DFT code. rev-vdW-DF2 made the structures and vibrations, from starts that learned potentials proposed, and r²SCAN+rVV10, optB88-vdW and RPBE are single points on those structures. optB88-vdW is close kin to rev-vdW-DF2, so their agreement shows little, and RPBE has no dispersion, so it binds large fragments too weakly. A star marks what is adsorbed. Each fragment is alone in its cell on a clean face, where a film that grows is crowded and rough. Energies are electronic, with no zero-point energy unless they say so. The slab is Ti42Si84, with its lowest 70 atoms held, in a cell of 1.90 nm² by 27.5 Å, with a dipole correction. Its k-mesh is 2×2 shifted for structures and 2×2 shifted for energies, which are extrapolated from a Gaussian smearing of 0.2 eV. Each energy had a search for lower electronic states. rev-vdW-DF2's also tested for a magnet, and the other methods have spin only where it found one. Wavenumbers are with the slab held still, so by the reduced mass the stretch of a bond to one of its atoms is too low, by up to about half where that atom is much the lighter. Reactants and products are each at their lowest found, and apart, from runs that aren't among those timed here. Atoms count as bonded within 1.22 times the sum of their covalent radii plus 0.1 Å, and hollows of different stacking aren't told apart.", "search": "The learned potential PET-MAD began 18 scans and 40 guesses with the bonds half made, and refined the lowest, which it also tried at 24 other places. Another learned potential climbed from 32 copies of the lowest tops. DFT tried 1 of the lowest paths, and a lower one may exist. Moves between sites and conformers are taken to be faster than the step. One calculator jumped between all these structures, which is the likely cause of any warning on its trajectory's energy.", "known_errors": ["Against 15 barriers of small molecules on Ru, Rh, Ir and NiAl, derived from measurements (three are those of functionals that match molecular beams, one of them RPBE), the mean absolute error was 0.41 eV (46% of the mean size) in rev-vdW-DF2, 0.50 (55%) in r²SCAN+rVV10, 0.35 (39%) in optB88-vdW and 0.16 (18%) in RPBE. On average rev-vdW-DF2 put the 7 from the gas 0.56 eV (77%) too low, the 5 splittings on the surface 0.29 eV (31%) too low and the 3 recombinations 0.28 eV (22%) too high. In rev-vdW-DF2, 29 differences between them of over 0.2 eV (0.87 on average) were 58% off, and 86% had the right sign. So rev-vdW-DF2 missed our pass mark (0.2 eV and 25%, with differences under 50% off and 85% right in sign). RPBE met it. Trends between faces are barely tested. No measured case had a halogen, a precursor or a large ligand, or was on Mo or a silicide.", "In all 26 whole reactions that were checked against tabulated enthalpies (of metal halides, carbonyls and RuO₄), all four methods put the way from the gaseous precursor to the film too far uphill, by a mean 1.6 to 1.9 eV a molecule (47% to 57% of the mean size). Their spread doesn't show this error, and how it's shared among the steps is unknown.", "A random 162 steps were searched again on PET-MAD alone, about three times as hard and from another seed. In rev-vdW-DF2 its top was over 0.1 eV lower (about 14% of a typical barrier) in 24, and that much higher in 11. Only 10 of the lower ones were converged saddles that lead to the products, and those were at most 0.5 eV lower.", "As a test of the program alone, VASP made r²SCAN+rVV10 single points on the same structures for 1099 steps of smaller fragments without spin. Its barriers differed from our DFT code's by a mean 0.004 eV (0.6% of their mean size), and by at most 0.03."], "outcome": "The top is a saddle that was converged on DFT's forces, with a negative curvature along its mode. DFT relaxations from its two sides gave the structures before and after it. Those could stop at 0.05 eV/Å, so either may be a shelf and no true minimum.", "top_above_the_reactants_eV": {"rev-vdW-DF2": 1.24, "r²SCAN+rVV10": 1.35, "optB88-vdW": 1.24, "RPBE": 1.37, "range": "0.13 eV, 10% of their mean size (0.11 eV without RPBE)"}, "reaction_energy_eV": {"rev-vdW-DF2": -0.17, "r²SCAN+rVV10": -0.14, "optB88-vdW": -0.1, "RPBE": -0.25, "range": "0.15 eV, 91% of their mean size (0.07 eV without RPBE)", "signs": "agree"}, "rates": {"about": "By transition-state theory, at kT/h over the highest in free energy of the top and the two sides, with no tunnelling, diffusion or count of equivalent paths. Where two fragments meet, a constant is per site, and is to be multiplied by both coverages. The adsorbate's atoms vibrate harmonically on a rigid slab, with imaginary modes and those under 50 cm⁻¹ raised to that, which understates the entropy of what is loosely bound.", "°C": [200, 300, 400], "forward": {"rev-vdW-DF2_zero_point_change_to_the_top_eV": -0.02, "rev-vdW-DF2_prefactor_over_the_top_at_300_°C_per_s": "3.1e+12", "log10_rate_constant_per_s": {"rev-vdW-DF2": [-0.5, 1.8, 3.4], "r²SCAN+rVV10": [-1.7, 0.8, 2.6], "optB88-vdW": [-0.5, 1.8, 3.4], "RPBE": [-1.9, 0.6, 2.4], "range": [1.4, 1.2, 1.0], "range_without_RPBE": [1.2, 1.0, 0.8]}}, "backward": {"rev-vdW-DF2_zero_point_change_to_the_top_eV": 0.0, "rev-vdW-DF2_prefactor_over_the_top_at_300_°C_per_s": "1.4e+12", "log10_rate_constant_per_s": {"rev-vdW-DF2": [-3.0, -0.3, 1.5], "r²SCAN+rVV10": [-3.7, -0.9, 1.0], "optB88-vdW": [-2.2, 0.3, 2.1], "RPBE": [-5.1, -2.1, 0.0], "range": [2.9, 2.4, 2.1], "range_without_RPBE": [1.5, 1.2, 1.1]}}}, "in_rev-vdW-DF2": {"apart": {"Ti(CH3NCH2)(N(CH3)2)3*": "Ti to 3 Si and 1 Ti; C to 1 Si; N to 1 Si (×2)", "Ti(N(CH3)2)3*": "Ti to 3 Si and 1 Ti; N to 1 Si (×2)", "CH3NCH2*": "C to 1 Si; N to 1 Si and 1 Ti"}, "along_the_path": {"before": {"eV_against_the_top_on_the_structures_mesh": -1.18, "parting_Ti1–N5_Å": 1.91, "bonded": "Ti to 3 Si and 1 Ti; C to 1 Si; N to 1 Si (×2)"}, "top": {"eV_against_the_top_on_the_structures_mesh": 0.0, "parting_Ti1–N5_Å": 3.13, "bonded": "Ti to 3 Si and 1 Ti; C to 1 Ti; N to 1 Si (×3)"}, "after": {"eV_against_the_top_on_the_structures_mesh": -0.01, "parting_Ti1–N5_Å": 3.4, "bonded": "Ti to 3 Si and 1 Ti; C to 1 Ti; N to 1 Si (×3)"}}, "at_the_top": {"bonds_to_the_slab_Å": {"Ti1–Si(s)": [2.53, 2.92, 2.93], "Ti1–Ti(s)": [2.95], "C2–Ti(s)": [2.22], "N5–Si(s)": [1.76], "N14–Si(s)": [1.88], "N32–Si(s)": [1.87]}, "own_bonds_Å": {"C2–N5": 1.47, "N5–C6": 1.45, "Ti1–N14": 2.32, "C10–N14": 1.49, "N14–C15": 1.48, "Ti1–C19": 2.62, "Ti1–N23": 1.9, "C19–N23": 1.46, "N23–C24": 1.44, "Ti1–N32": 2.27, "C28–N32": 1.48, "N32–C33": 1.49}, "bader_charge_e": -1.6, "bader_charges_e": {"Ti1": 1.52, "C2": -0.09, "N5": -1.45, "C6": 0.35, "C10": 0.28, "N14": -1.36, "C15": 0.3, "C19": 0.3, "N23": -1.06, "C24": 0.35, "C28": 0.28, "N32": -1.38, "C33": 0.29}, "work_function_eV": {"clean": 4.95, "with_it": 3.75}, "d_band_centre_of_the_bonded_atoms_when_clean_eV": 1.02, "largest_move_of_a_slab_atom_Å": 0.33, "wavenumbers_cm-1": "26 63 75 86 101 105 130 137 141 161 168 172 187 194 218 228 232 236 252 254 267 275 281 285 290 302 325 347 351 358 392 408 436 461 466 496 496 535 580 868 887 891 911 1001 1001 1032 1040 1054 1069 1073 1084 1087 1092 1095 1115 1127 1130 1147 1167 1187 1193 1195 1228 1377 1381 1384 1385 1388 1400 1404 1405 1411 1414 1416 1420 1425 1429 1429 1433 1436 1443 1451 1453 1463 1467 2836 2848 2858 2860 2874 2887 2893 2899 2901 2903 2904 2905 2917 2938 2954 2968 2972 2992 3015 3032 3034 3037 3088", "structure_Å": "Ti1 0.00 0.00 1.57; C2 -4.02 -1.93 1.13; H3 -3.92 -2.76 1.85; H4 -5.00 -1.45 1.35; N5 -2.99 -0.91 1.37; C6 -3.11 -0.34 2.69; H7 -4.06 0.22 2.82; H8 -2.28 0.33 2.94; H9 -3.11 -1.17 3.42; C10 0.26 2.94 2.48; H11 0.06 4.01 2.32; H12 1.20 2.69 1.97; H13 0.38 2.75 3.56; N14 -0.87 2.11 1.96; C15 -2.09 2.59 2.65; H16 -2.14 3.69 2.58; H17 -2.06 2.32 3.72; H18 -2.99 2.18 2.19; C19 0.39 -0.14 4.16; H20 0.23 0.73 4.82; H21 0.82 -0.97 4.76; H22 -0.61 -0.49 3.84; N23 1.23 0.18 3.01; C24 2.58 0.50 3.39; H25 3.08 -0.36 3.87; H26 2.61 1.34 4.11; H27 3.17 0.79 2.51; C28 -0.92 -3.12 2.07; H29 -1.08 -2.90 3.14; H30 -1.85 -2.94 1.52; H31 -0.64 -4.18 1.97; N32 0.17 -2.26 1.54; C33 1.43 -2.70 2.21; H34 2.28 -2.11 1.85; H35 1.62 -3.76 1.99; H36 1.32 -2.57 3.29; Ti(s) -0.34 0.14 -1.36; Si(s) 0.30 -2.20 -0.33; Si(s) 2.00 0.43 0.07; Si(s) -0.99 2.33 0.10; Ti(s) -4.22 -2.78 -0.91; Si(s) -2.68 -0.33 -0.26"}}, "notes": ["Whatever has over nine atoms other than H is in a wider cell than the rest. Each energy is taken against its own cell's clean slab."], "doubts": ["Some of these results are doubtful; see the notes after them."], "notes_on_the_results": {"doubts": ["On a rigid slab the saddle has no imaginary mode, so its lowest one is left out of the rates."]}, "run_times": ["a search for a fragment's poses with the learned potential PET-MAD (162 atoms): 1,875 s on 16 vCPUs (AMD EPYC).", "a search for a step's saddles with the learned potential PET-MAD (162 atoms): 2,697 s on 16 vCPUs (Intel Xeon).", "rev-vdW-DF2 search for a saddle and its ends in our DFT code, with the learned potential PET-MAD choosing the steps (162 atoms): 991 s on 16 vCPUs (AMD EPYC).", "rev-vdW-DF2 relaxation of a slab in our DFT code (126 atoms): 64 s on 16 vCPUs (AMD EPYC).", "rev-vdW-DF2 single point on a slab in our DFT code, with a search for lower electronic states, 3 runs (126 to 162 atoms): 142 to 476 s each on 16 vCPUs (AMD EPYC, Intel Xeon).", "r²SCAN+rVV10 single point on a slab in our DFT code, with a search for lower electronic states, 2 runs (126 to 162 atoms): 225 to 318 s each on 16 vCPUs (AMD EPYC, Intel Xeon).", "optB88-vdW single point on a slab in our DFT code, with a search for lower electronic states, 2 runs (126 to 162 atoms): 140 to 156 s each on 16 vCPUs (Intel Xeon).", "RPBE single point on a slab in our DFT code, with a search for lower electronic states, 2 runs (126 to 162 atoms): 38 to 79 s each on 16 vCPUs (AMD EPYC, Intel Xeon).", "searches for saddles and their ends with a learned potential, and not DFT (162 atoms): 28 s on one shared H100.", "rev-vdW-DF2 force constants of an adsorbate by finite differences in our DFT code, 6 runs (162 atoms): 1,121 to 3,585 s each on 16 vCPUs (AMD EPYC, Intel Xeon)."]}